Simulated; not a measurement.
{"formula": "Li2BaCaP2", "space_group": "P-3m1", "property": "lattice thermal conductivity", "of": {"temperature_K": 600}, "method": {"name": "the phonons' Boltzmann equation with three-phonon, four-phonon and isotope scattering, and wave-like tunnelling between branches, on forces from r²SCAN", "program": "The DFT code, phono3py 4.13 and FourPhonon 1.3, with our own scripts for the force constants", "known_error": "In our tests near 300 K, some in PBEsol, crystals that were too anharmonic for this method or had imaginary modes came out at 0.3 to 4 times the measured value."}, "notes": ["The crystal is taken as perfectly ordered, and any mixing of its elements on one kind of site, as in a solid solution, would usually lower the conductivity, and greatly if their masses differ widely.", "Wavevectors q are in the reciprocal axes of the conventional cell."], "caution": "Some of these results are doubtful; see the notes after them.", "values": {"conductivity_W_per_m_K": null}, "structure": {"cell": {"a": 4.421, "c": 7.825}, "sites": [["Li", "2d", "1/3", "2/3", 0.3202], ["Ba", "1a", 0, 0, 0], ["Ca", "1b", 0, 0, 0.5], ["P", "2d", "1/3", "2/3", 0.7155]], "relaxed_in": "r²SCAN", "starting_structure": "a calculated one from the Alexandria database"}, "ground_state": {"method": "r²SCAN", "program": "dft", "energy_above_hull_meV_per_atom": 5, "magnetic_order": "none"}, "notes_on_the_results": {"notes": ["The conductivity isn't settled, since at 600 K the calculated widths of its phonons are on average 13.0% of their frequencies, and we trust this perturbation theory only up to 8%. Without four-phonon scattering, whose calculated rates are unsure once they are so high, the mean width would be 7.0%. The fitted force constants give no imaginary phonon.", "The solution itself came to 0.78 W/(m K), as a mean over directions. That and the figures below may be far off, and count as no values. In our tests, crystals that were too anharmonic mostly came out at 0.4 to 0.9 times their measured conductivities, but CuI at 4 times. The force constants were fitted to the forces in 124 randomly displaced supercells, with Born charges found by perturbation theory with r²SCAN.", "By direction, the solution came to 0.89 W/(m K) in the plane of a and b, and 0.56 along c.", "The heat capacity is 1.82 MJ/(m³ K). In displacements as large as classical thermal motion's, the cubic forces are 23% of the harmonic ones. The strongest bonds set that figure, which says little of a loosely held atom. Over all the modes, most of which carry little heat, the phonons' widths are on average 13.0% of their frequencies, and would be 7.0% without four-phonon scattering. Four-phonon collisions make 31% of the scattering of those that carry the heat.", "Half of the heat is carried by phonons below 47 cm⁻¹, and nine tenths below 209, in a spectrum that reaches 435 and whose widest gap runs from 300 to 388. Half is carried by free paths of over 5.3 nm, in modes that hold 0.67% of the heat capacity. Half is carried by phonons that are faster than 2.6 km/s, and half by those that live longer than 2.5 ps. These medians follow whichever modes still carry the heat, so more scattering can raise them.", "By frequency, in steps of 25 cm⁻¹ from zero, the shares of the heat are 15, 38, 13, 7, 6, 3, 2, 4, 6 and 4%, with 3% above 250. By branch, counted from the lowest at each wavevector, the first 6 carry 15, 30, 23, 5, 5 and 2%, and the other 12 together 19%.", "These are the 8 modes with the largest shares of the heat on this mesh of 2,025 wavevectors, each with its number of equivalent wavevectors, its frequency, speed and lifetime, and their joint share: branch 3 at q = (1/15, 0, 0), ×6, 32 cm⁻¹, 5.2 km/s, 13 ps, 11.0%; branch 2 at q = (1/15, 0, 0), ×6, 20 cm⁻¹, 3.3 km/s, 13 ps, 4.4%; branch 2 at q = (0, 1/15, 1/9), ×6, 27 cm⁻¹, 3.3 km/s, 12 ps, 3.6%; branch 1 at q = (1/15, 0, 0), ×6, 19 cm⁻¹, 3.3 km/s, 8.7 ps, 3.0%; branch 2 at q = (1/15, 1/15, 1/9), ×12, 36 cm⁻¹, 2.8 km/s, 7.3 ps, 2.5%; branch 2 at q = (1/15, 0, 1/9), ×6, 23 cm⁻¹, 2.9 km/s, 9.4 ps, 2.0%; branch 3 at q = (1/15, 0, 1/9), ×6, 41 cm⁻¹, 4.7 km/s, 3.2 ps, 1.9%; branch 2 at q = (1/15, 1/15, 0), ×6, 35 cm⁻¹, 3.0 km/s, 7.5 ps, 1.6%. The modes nearest Γ also stand for the longer waves that the mesh misses, so their shares, and those of the lowest frequencies, depend on the mesh. The four-phonon rates are sampled at random, so the lifetime and share of a mode that is scattered mostly that way can be far off.", "It would be 48% higher without four-phonon scattering, the same with one isotope of each element, and the same by relaxation times. Tunnelling between modes gives 29% of it, or 0.23 W/(m K), which is left out of the shares of the heat above. Our own correction for the longest sound waves, which phono3py's mesh samples poorly, gives 10% of the conductivity. In grains of 100 nm, whose walls scatter every phonon, it is 0.70 W/(m K), or 90% as much. That includes 0.23 W/(m K) of tunnelling, which was calculated again with the walls' scattering added to the modes' widths. Of the heat in those grains, tunnelling aside, half is carried below 55 cm⁻¹ and nine tenths below 217, and the lowest three branches carry 63%. With tunnelling, the conductivity within such a grain is 0.80 W/(m K) along a, 0.80 along b and 0.51 along c. Tunnelling isn't calculated again for the mean values without four-phonon scattering and with one isotope of each element, but is held at 0.23 W/(m K).", "By the fitted force constants, the lowest optical mode at Γ is 82 cm⁻¹, moving the atoms mostly perpendicular to c, with 45% of its kinetic energy on Ba, 27% on Ca and 22% on P; and the lowest mode of the waves that double the cell, at M, is 33 cm⁻¹, with 45% of its kinetic energy on Ba, 23% on Li, 22% on Ca and 10% on P. Under 40 cm⁻¹ the fit can be off by tens of cm⁻¹, and can hide a weak instability. A mode can be low because its atoms are heavy, so these shares needn't show which atom is held most loosely.", "At 600 K its phonons are strongly damped. Heat then also shifts their frequencies, which is left out, and can change the value by a third or more.", "A separate calculation of its harmonic spectrum, by frozen waves, found no imaginary mode at its own wavevectors.", "The remaining notes are on the crystal's structure and ground state.", "At its size, the gap in r²SCAN is typically 20 to 40% too narrow, by our tests, and can be under half the real one."]}, "run_times": {"this_property": ["Drawing of randomly displaced supercells: 1 s on 4 vCPUs (AMD EPYC).", "r²SCAN single point, 122 runs: from 9 s (24 atoms, 2×2×2 k-mesh) to 33 s (30 atoms, 12 k-points) on 4 vCPUs (Intel Xeon), summing to 35 min.", "r²SCAN single point, 6 runs: from 6 s (18 atoms, 54 k-points) to 16 s (30 atoms, 16 k-points) on 16 vCPUs (Intel Xeon), summing to 66 s.", "r²SCAN DFPT permittivity and Born charges with their ground state (6 atoms, 196 k-points, 600-point k-mesh for the density and further k-points of its own for the field's response): 26 s on 16 vCPUs (Intel Xeon).", "phono3py and FourPhonon, phonon Boltzmann transport with three-phonon scattering and randomly sampled four-phonon processes, after a fit of force constants to given forces (6 atoms, 2,025 three-phonon q-points): 2.0 min on 16 vCPUs (AMD EPYC).", "Together these used 3.3 vCPU-hours."]}}